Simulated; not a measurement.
{"formula": "NaB15", "space_group": "Imma", "property": "the band gap as a Kohn–Sham gap plus an explicit derivative discontinuity", "method": {"name": "the GLLB-SC potential, starting from the crystal as relaxed in r²SCAN", "program": "GPAW 26.7.0", "run_in": "GLLB-SC", "in_general": "Kuisma and colleagues' potential (2010) models exact exchange, and jumps when an electron is added. It runs self-consistently on the ground state's structure, in any antiferromagnetic order, without spin–orbit coupling. Against measured gaps (Tran and Blaha's list, 2017), at measured cells, ours err by 0.35 eV without bias for 29 common s–p semiconductors. They average 0.8 eV too high for 19 wide-gap insulators, and 0.9 too low for four copper(I) compounds. GPAW gives the levels and the discontinuity, and our own scripts find the band edges. Any check in JDFTx uses pseudopotentials from an atomic solver of our own, since it can't read GPAW's files."}, "structure": {"cell": {"a": 5.837, "b": 10.263, "c": 8.425}, "sites": [["Na", "4e", 0, 0.25, 0.162], ["B", "4e", 0, 0.25, 0.7556], ["B", "8h", 0, 0.1025, 0.6513], ["B", "8h", 0, 0.1453, 0.8964], ["B", "8h", 0, 0.1648, 0.4523], ["B", "16j", 0.1605, 0.047, 0.3344], ["B", "16j", 0.2473, 0.0815, 0.5357]], "relaxed_in": "r²SCAN", "starting_structure": "a calculated one from the Materials Project"}, "values": {"band_gap_in_GLLB-SC_in_eV": 0.12, "excess_of_the_least_direct_gap_over_the_band_gap_in_GLLB-SC_in_eV": 0}, "notes_on_the_results": {"notes": ["Band gap in GLLB-SC, by GPAW, on the structure that r²SCAN gave: 0.12 eV, direct, at the zone-boundary point k = (0, 1, 0). Here k is in the reciprocal axes of the conventional cell.", "The Kohn–Sham levels lie 0.08 eV apart, and the derivative discontinuity raises the empty ones by 0.04 eV.", "Band gap in r²SCAN itself, by our DFT code in the ground state: none, as the valence and conduction bands overlap, by at least 0.03 eV. The valence bands' top is at a point near k = (0, 0.98, 0.11), and the conduction bands' bottom at a point near k = (0.07, 0.93, 0). The bands cross or nearly do, for instance at a point near k = (0, 0.97, 0.1)."]}, "run_times": {"this_calculation": ["GPAW, GLLB-SC ground state and band-edge search (32 atoms, 96 k-points): 7.4 min on 16 vCPUs (AMD EPYC)."]}}